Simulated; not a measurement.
{"formula": "Zn2VO3(PO4)", "space_group": "Cm", "property": "lattice thermal conductivity", "of": {"temperature_K": 300}, "method": {"name": "the phonons' Boltzmann equation with three-phonon, four-phonon and isotope scattering, and wave-like tunnelling between branches, on forces from r²SCAN", "program": "The DFT code, phono3py 4.13 and FourPhonon 1.3, with our own scripts for the force constants", "known_error": "In our tests near 300 K, some in PBEsol, crystals that were too anharmonic for this method or had imaginary modes came out at 0.3 to 4 times the measured value."}, "notes": ["The crystal is taken as perfectly ordered, and any mixing of its elements on one kind of site, as in a solid solution, would usually lower the conductivity, and greatly if their masses differ widely.", "An element's sites are numbered in the order in which the structure lists them.", "Wavevectors q are in the reciprocal axes of the conventional cell.", "The remaining notes are on the crystal's structure and ground state.", "In our tests on thirteen oxides of pentavalent V, the gap in r²SCAN was from 13% narrower than the measured one to 30% wider, and more often wider."], "caution": "Some of these results are doubtful; see the notes after them.", "values": {"conductivity_W_per_m_K": null}, "structure": {"cell": {"a": 6.43, "b": 8.359, "c": 4.78, "beta": 104.33}, "sites": [["Zn", "4b", 0, 0.1913, 0], ["V", "2a", 0.2612, 0, 0.596], ["P", "2a", 0.7231, 0, 0.4063], ["O", "2a", 0.1135, 0, 0.2444], ["O", "2a", 0.5249, 0, 0.5378], ["O", "2a", 0.9164, 0, 0.6752], ["O", "4b", 0.221, 0.3487, 0.2261], ["O", "4b", 0.2645, 0.1706, 0.7902]], "relaxed_in": "r²SCAN", "starting_structure": "a calculated one from the Open Quantum Materials Database"}, "ground_state": {"method": "r²SCAN", "program": "dft", "energy_above_hull_meV_per_atom": 6, "magnetic_order": "none"}, "notes_on_the_results": {"notes": ["The conductivity isn't settled, since the calculation gives its phonons a mean width of 10.8% of their frequencies, which is too wide for the method, whose limit is 8%. That width may be the method's error, since the crystal has stiff bonds, with phonons up to 1129 cm⁻¹, and where such bonds swing, as in a molecular ion, this method can overstate four-phonon scattering. Without four-phonon scattering, whose calculated rates are unsure once they are so high, the mean width would be 6.9%. The fitted force constants give no imaginary phonon.", "The solution itself came to 1.21 W/(m K), as a mean over directions. That and the figures below may be far off, and count as no values. In our tests, crystals that were too anharmonic mostly came out at 0.4 to 0.9 times their measured conductivities, but CuI at 4 times. The force constants were fitted to the forces in 142 randomly displaced supercells, with Born charges found by perturbation theory with r²SCAN.", "By direction, the solution came to 1.36 W/(m K) along a, 1.13 along b and 1.17 along c.", "The heat capacity is 2.59 MJ/(m³ K). In displacements as large as classical thermal motion's, the cubic forces are 14% of the harmonic ones. The strongest bonds set that figure, which says little of a loosely held atom. Over all the modes, most of which carry little heat, the phonons' widths are on average 10.8% of their frequencies, and would be 6.9% without four-phonon scattering. Four-phonon collisions make 30% of the scattering of those that carry the heat.", "Half of the heat is carried by phonons below 97 cm⁻¹, and nine tenths below 383, in a spectrum that reaches 1129 and whose widest gap runs from 652 to 797. Half is carried by free paths of over 0.93 nm, in modes that hold 3.6% of the heat capacity. Half is carried by phonons that are faster than 2.3 km/s, and half by those that live longer than 0.47 ps. These medians follow whichever modes still carry the heat, so more scattering can raise them.", "By frequency, in steps of 50 cm⁻¹ from zero, the shares of the heat are 21, 30, 11, 8, 6, 7, 5, 3, 2 and 2%, with 4% above 500. By branch, counted from the lowest at each wavevector, the first 6 carry 9, 22, 18, 6, 2 and 3%, and the other 27 together 39%.", "These are the 8 modes with the largest shares of the heat on this mesh of 770 wavevectors, each with its number of equivalent wavevectors, its frequency, speed and lifetime, and their joint share: branch 3 at q = (0, 1/5, 0), ×2, 52 cm⁻¹, 6.1 km/s, 3.4 ps, 3.7%; branch 3 at q = (0, 1/5, 1/11), ×4, 69 cm⁻¹, 6.1 km/s, 1.5 ps, 2.6%; branch 3 at q = (1/7, 0, 0), ×2, 52 cm⁻¹, 6.7 km/s, 2.1 ps, 2.5%; branch 3 at q = (0, 0, 1/11), ×2, 44 cm⁻¹, 6.7 km/s, 2.3 ps, 2.2%; branch 2 at q = (0, 1/5, 0), ×2, 31 cm⁻¹, 3.8 km/s, 4.9 ps, 2.0%; branch 2 at q = (0, 1/5, 1/11), ×4, 31 cm⁻¹, 2.9 km/s, 5.2 ps, 1.9%; branch 3 at q = (1/7, 1/5, −1/11), ×4, 71 cm⁻¹, 5.4 km/s, 1.2 ps, 1.6%; branch 2 at q = (1/7, 1/5, 0), ×4, 38 cm⁻¹, 3.3 km/s, 3.0 ps, 1.5%. The modes nearest Γ also stand for the longer waves that the mesh misses, so their shares, and those of the lowest frequencies, depend on the mesh. The four-phonon rates are sampled at random, so the lifetime and share of a mode that is scattered mostly that way can be far off.", "It would be 37% higher without four-phonon scattering, the same with one isotope of each element, and the same by relaxation times, which treat every collision as resisting the flow. Tunnelling between modes gives 50% of it, or 0.60 W/(m K), which is left out of the shares of the heat above. Our own correction for the longest sound waves, which phono3py's mesh samples poorly, gives 6% of the conductivity. In grains of 100 nm, whose walls scatter every phonon, it is 1.18 W/(m K), or 98% as much. That includes 0.60 W/(m K) of tunnelling, which was calculated again with the walls' scattering added to the modes' widths. Of the heat in those grains, tunnelling aside, half is carried below 104 cm⁻¹ and nine tenths below 390, and the lowest three branches carry 46%. With tunnelling, the conductivity within such a grain is 1.34 W/(m K) along a, 1.09 along b and 1.14 along c. Tunnelling isn't calculated again for the mean values without four-phonon scattering and with one isotope of each element, but is held at 0.60 W/(m K).", "By the fitted force constants, the lowest optical mode at Γ is 78 cm⁻¹, with 49% of its kinetic energy on O (26% on O2 and 15% on O4) and 48% on Zn; and the lowest mode of the waves that double the cell, at q = (1/2, 1/2, 1/2), is 39 cm⁻¹, with 54% of its kinetic energy on O (24% on O2 and 15% on O4), 25% on Zn and 13% on V. Under 40 cm⁻¹ the fit can be off by tens of cm⁻¹, and can hide a weak instability. A mode can be low because its atoms are heavy, so these shares needn't show which atom is held most loosely.", "At 300 K its phonons are strongly damped. Heat then also shifts their frequencies, which is left out, and can change the value by a third or more. The widths and the four-phonon share may be too high, and the conductivity too low, since the crystal has stiff bonds, with phonons up to 1129 cm⁻¹, and where such bonds swing, as in a molecular ion, this method can overstate four-phonon scattering.", "A separate calculation of its harmonic spectrum, by frozen waves, found no imaginary mode at its own wavevectors."]}, "run_times": {"this_property": ["Drawing of randomly displaced supercells: 2 s on 4 vCPUs (AMD EPYC).", "r²SCAN single point, 42 runs: from 6 s (55 atoms, 2×2×2 k-mesh) to 14 s (55 atoms, 12 k-points) on 16 vCPUs, summing to 6.7 min.", "r²SCAN single point, 104 runs: from 10 s (33 atoms, 2×2×2 k-mesh) to 27 s (44 atoms, 12 k-points) on 4 vCPUs (AMD EPYC), summing to 30 min.", "r²SCAN DFPT permittivity and Born charges with their ground state (11 atoms, 147 k-points, further k-points of its own for the field's response): 9 s on 16 vCPUs (AMD EPYC).", "phono3py and FourPhonon, phonon Boltzmann transport with three-phonon scattering and randomly sampled four-phonon processes, after a fit of force constants to given forces (11 atoms, 770 three-phonon q-points): 6.7 min on 16 vCPUs (AMD EPYC).", "Together these used 5.6 vCPU-hours."]}}